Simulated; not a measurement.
{"formula": "SrNiUS4", "space_group": "P2_1/m", "property": "magnetic ground state among collinear orders", "method": {"name": "r²SCAN", "program": "dft", "known_error": "On compounds of Ce, Yb and the actinides in our tests, it told rightly whether a magnet has a net moment or is an antiferromagnet in 29 of 41, and gave moments to 30 of 43 that have no magnetic order. Its competing phases and elements may have used any of our builds. Put on one zero, their energies agreed within 0.13 meV per atom in nine of ten, but about one magnetic run in fifty ended in another state."}, "notes": ["The moments are spins alone, and a site's is that within a sphere whose radius is about 0.4 of its atom's shortest bond.", "A label such as S1 counts that element's sites, in the structure's order.", "The values with spin–orbit coupling rest on a further run, with no atom moved and the spins started along c. All the others leave it out. A small change in an actinide's spin doesn't show that the coupling matters little.", "The polarisation is averaged over about 0.1 eV.", "Moments that are too large can reverse the polarisation's sign, as they do in iron.", "A partly filled 5f shell has several states in r²SCAN, and a calculation can end in one that is up to 0.1 eV per atom above the lowest, with another gap and another ranking of the magnetic orders.", "The moments on uranium are the spins alone, without the orbital moment, which opposes the spin and is usually as large or larger. The real moments on uranium, and their order, may be quite different, or they may vanish.", "In our tests r²SCAN made most magnetic metals' net moments too large, a few by over half. A weak moment can be several times too large, and even a large one may not be real.", "r²SCAN puts the filled 5f levels of uranium too high and the empty ones too low, which can close a gap, and then makes its magnetic order and spin polarisation unreliable.", "Without a U, r²SCAN can turn an insulating sulfide or selenide with moments into a metal, as r²SCAN did GaV₄S₈ in our tests, though most such metals had no gap in HSE06 either."], "caution": "Some of these results are doubtful; see the notes after them.", "values": {"magnetic_order": "ferrimagnetic", "kind_of_order_is_decided_in_this_method": false, "net_moment_μB_per_formula_unit": 1.16, "magnetisation_T": 0.092, "site_moments_μB": {"Ni": -0.59, "U": 1.83, "S1": -0.09, "S2": -0.07, "S3": -0.04}, "spin_polarisation_at_fermi_level_percent": 76, "with_spin_orbit": {"sizes_of_spin_moments_μB": {"Ni": 0.48, "U": 1.66}, "net_spin_moment_μB_per_formula_unit": 1.14}, "without_it_on_the_same_k_points": {"sizes_of_spin_moments_μB": {"Ni": 0.53, "U": 1.83}, "net_spin_moment_μB_per_formula_unit": 1.25}, "list_of_orders": [{"order": "spins opposed in all of the Ni–U pairs at 3.17 Å, all at 3.48 Å, none of the U–U pairs at 5.85 Å, all of the Ni–Ni pairs at 6.05 Å and none of the Ni–U pairs at 7.01 Å", "energy_meV_per_magnetic_atom": -13.5}, {"order": "the ground state's order (spins opposed in all of the Ni–U pairs at 3.17 Å, all at 3.48 Å, none of the U–U pairs at 5.85 Å, none of the Ni–Ni pairs at 6.05 Å and all of the Ni–U pairs at 7.01 Å) with another filling of the orbitals", "energy_meV_per_magnetic_atom": -13.2}, {"order": "the ground state's order (spins opposed in all of the Ni–U pairs at 3.17 Å, all at 3.48 Å, none of the U–U pairs at 5.85 Å, none of the Ni–Ni pairs at 6.05 Å and all of the Ni–U pairs at 7.01 Å)", "energy_meV_per_magnetic_atom": 0}]}, "structure": {"cell": {"a": 6.485, "b": 5.818, "c": 8.21, "beta": 107.26}, "sites": [["Sr", "2e", 0.2366, 0.25, 0.438], ["Ni", "2e", 0.7342, 0.25, 0.8254], ["U", "2e", 0.2445, 0.25, 0.9396], ["S", "2e", 0.9282, 0.25, 0.0909], ["S", "2e", 0.9308, 0.25, 0.6423], ["S", "4f", 0.4855, 0.5103, 0.7701]], "relaxed_in": "r²SCAN", "starting_structure": "a calculated one from the Alexandria database"}, "ground_state": {"method": "r²SCAN", "program": "dft", "energy_above_hull_meV_per_atom": 87}, "notes_on_the_results": {"notes": ["By their coarse meshes of k-points, the list's energies can be several meV off.", "The magnetic order is undecided, since the lowest states are too close to rank with confidence. One of them has opposed spins and no net moment, and the values are for another. Spins are opposed in all of the Ni–U pairs at 3.16 Å and in all at 3.47 Å.", "This is the lowest state found from 27 collinear starts. The list's distances and energies, per Ni or U atom, are from rougher runs with fewer k-points, on the structure relaxed from parallel spins. With the two compared states relaxed and with the full k-points, none of them lies lower. Some spins of a parallel start turned over by themselves, so there is no relaxed parallel state to compare with. The list leaves out further states, from +9.8 up."]}}